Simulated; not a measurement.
{"formula": "BaPt2Sb2", "space_group": "C2/m", "property": "surface energy and work function", "of": {"face": "(1 1 -1)", "terminations": ["Sb, with Pt at 0.81 Å beneath it as cut", "Sb, with Pt at 0.52 Å and Sb at 1.56 Å beneath it as cut"]}, "method": {"name": "r²SCAN on a slab", "program": "dft", "known_error": "In our r²SCAN tests, work functions were 0.2 eV too low on average and up to 0.7 (37 faces of 16 crystals), and five elements' mean surface energies within 21% of measurement; compounds' are untested."}, "notes": ["The surface stress is rough: in our test on one face of a metal, it went from 0.8 to 1.9 N/m with the mesh and the thickness.", "The cut isn't flat, but goes round some atoms.", "The slab's two sides differ, so its energy and stress are their means, and any pair of numbers is in the order of the terminations.", "The slab is bare and stoichiometric. A learned potential (PET-OMat) chose its cut and starting positions, from which r²SCAN relaxed it, with its middle held. A reconstruction may have been missed, and no other thickness was tried.", "The values leave out spin–orbit coupling."], "caution": "Some of these results are doubtful; see the notes after them.", "structure": {"cell": {"a": 6.792, "b": 6.809, "c": 10.544, "beta": 91.49}, "sites": [["Ba", "4i", 0.2452, 0, 0.2459], ["Pt", "4g", 0, 0.2126, 0], ["Pt", "4i", 0.2532, 0, 0.6198], ["Sb", "4h", 0, 0.2502, 0.5], ["Sb", "4i", 0.2769, 0, 0.8805]], "relaxed_in": "r²SCAN", "starting_structure": "a calculated one from the Open Quantum Materials Database", "slab": {"atoms": 30, "thickness_A": 13.2, "surface_cell": {"a": 4.81, "b": 11.51, "gamma": 91.0}}}, "values": {"mean_surface_energy_J_per_m2": 0.72, "work_function_eV": [3.46, 4.67], "mean_tensile_surface_stress_averaged_over_directions_N_per_m": 0.9, "outer_atoms_move_out_from_slab_middle_A": [{"Sb": -0.08}, {"Sb": 0.01}]}, "ground_state": {"method": "r²SCAN", "program": "dft", "energy_above_hull_meV_per_atom": 0, "magnetic_order": "none"}, "notes_on_the_results": {"notes": ["The cut breaks 14.5 Ba–Sb (3.54 to 3.66 Å), 10.8 Ba–Pt (3.66 to 3.71 Å) and 9.0 Pt–Sb (2.72 to 2.76 Å) bonds per nm², for the two new faces together.", "Another cut of this face gives 0.73 J/m².", "Another cut of this face, which the learned potential puts about as low or lower, wasn't calculated to the end or failed a check."]}, "run_times": {"this_property": ["The learned potential PET-OMat, first guess at the structure, which DFT may not use (10 atoms): 8 s on 4 vCPUs (AMD EPYC).", "The learned potential PET-OMat, screening and relaxations of candidate slabs, 4 runs (at most 112 atoms): from 26 s (1 face) to 5.3 min (14 faces) on 16 vCPUs, summing to 7.7 min.", "r²SCAN relaxation in a fixed cell, 7 runs (cell with vacuum): from 50 s (10 atoms, 64 k-points, 4 steps) to 2.9 min (60 atoms, 12 k-points, 10 steps) on 16 vCPUs (AMD EPYC), summing to 11 min.", "r²SCAN single point, 12 runs: from 28 s (10 atoms, 144 k-points, cell with vacuum) to 3.2 min (60 atoms, 30 k-points, cell with vacuum) on 16 vCPUs (AMD EPYC), summing to 16 min.", "Together these used 9.4 vCPU-hours.", "These runs were for 7 cuts of its faces together."]}}